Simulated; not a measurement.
{"formula": "MgCu2P2", "space_group": "P-3m1", "property": "band gap", "method": {"name": "HSE06, without phonons or spin–orbit coupling", "program": "dft", "known_error": "In our tests HSE06 closed several narrow gaps, of up to 0.3 eV, and an optical one of 0.75 eV. A zero can also be false where the real crystal has a lower symmetry."}, "structure": {"cell": {"a": 3.727, "c": 6.5}, "sites": [["Mg", "1a", 0, 0, 0], ["Cu", "2d", "1/3", "2/3", 0.3852], ["P", "2d", "1/3", "2/3", 0.7448]], "relaxed_in": "r²SCAN", "starting_structure": "a calculated one from the Alexandria database"}, "values": {"band_gap_eV": 0.0}, "ground_state": {"method": "r²SCAN", "program": "dft", "energy_above_hull_meV_per_atom": 95, "band_gap_eV": 0.0, "magnetic_order": "none"}, "run_times": {"this_property": ["HSE06 single point with band energies (5 atoms, 196 k-points, bands at 5 k-points): 17 s on 16 vCPUs (Intel Xeon)."]}}